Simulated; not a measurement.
{"material": "amorphous Zr₆₄Ta₃₆ oxide", "nominal_atomic_percent": {"O": 68.55, "Ta": 11.32, "Zr": 20.13}, "how_its_cells_were_made": "The learned potential PET-MAD-S 1.6 cooled 6 melts of about 101 atoms (starting temperature 4200 to 4500 K) at 93 to 98 K/ps, with its pressure corrected to DFT's, to 45% of their starting temperature, and then to 300 K in a few ps. VASP, in r²SCAN+rVV10 without spin, then relaxed each glass's atoms and volume at 0 K. Springs kept the hot anions from pairing. So fast a quench leaves more disorder than a real glass has, and the composition may really crystallise or unmix.", "cell": "Number 4 of 6. One cell's values scatter about the glass's.", "atoms_in_the_cell": {"O": 70, "Ta": 12, "Zr": 20}, "structure": {"method": "A learned potential's quench, last relaxed in r²SCAN+rVV10 by our DFT code.", "cubic_cell_side_angstrom": 10.857, "positions_angstrom": {"O": [[1.03, 6.35, 10.19], [3.17, 0.99, 1.94], [6.29, 3.69, 3.6], [5.2, 7.86, 3.01], [2.38, 9.04, 7.21], [6.55, 9.14, 5.27], [9.57, 1.99, 5.63], [5.26, 2.36, 9.23], [6.6, 10.44, 8.42], [0.35, 4.81, 1.06], [1.36, 6.44, 3.15], [8.71, 9.71, 7.3], [2.3, 3.77, 2.52], [1.94, 5.83, 7.09], [7.96, 7.37, 7.07], [8.37, 4.57, 0.34], [6.94, 9.62, 2.02], [10.27, 7.98, 1.11], [10.36, 2.57, 10.83], [3.39, 8.31, 9.25], [5.43, 8.18, 7.94], [4.9, 2.85, 0.89], [1.29, 9.1, 10.38], [1.61, 0.52, 7.9], [4.27, 0.25, 5.92], [7.21, 8.55, 10.42], [3.48, 5.84, 9.15], [9.48, 9.38, 10.01], [6.86, 1.33, 6.23], [9.77, 5.87, 2.94], [4.17, 5.52, 4.01], [0.01, 4.17, 8.8], [9.24, 6.48, 9.95], [5.73, 0.93, 3.39], [0.28, 0.39, 1.73], [3.98, 2.9, 4.2], [2.82, 3.0, 9.56], [10.82, 7.93, 8.1], [7.73, 7.11, 1.65], [0.76, 4.35, 4.93], [3.21, 7.68, 5.14], [8.67, 4.15, 4.38], [8.46, 1.0, 3.17], [7.0, 6.17, 4.13], [0.47, 7.66, 5.26], [10.36, 3.01, 2.72], [9.04, 8.95, 2.9], [1.75, 0.62, 4.93], [10.15, 1.08, 8.29], [3.66, 10.03, 0.16], [7.87, 2.03, 9.46], [0.85, 9.12, 3.23], [4.13, 0.04, 8.84], [5.85, 0.47, 0.26], [3.2, 9.77, 3.53], [6.14, 4.86, 9.52], [6.14, 5.06, 1.38], [5.08, 7.38, 10.8], [9.9, 5.72, 6.7], [4.68, 5.59, 6.87], [6.92, 4.09, 6.26], [2.72, 8.11, 1.63], [4.37, 2.99, 6.87], [8.98, 7.59, 4.83], [1.86, 0.71, 10.36], [8.57, 0.15, 0.66], [3.59, 5.81, 1.58], [7.65, 2.45, 1.44], [1.14, 2.82, 7.11], [10.79, 9.9, 6.02]], "Ta": [[10.51, 7.62, 3.41], [9.89, 8.25, 6.52], [6.81, 0.69, 1.94], [0.75, 4.57, 3.0], [6.91, 8.96, 7.06], [0.61, 4.66, 6.78], [3.52, 7.22, 3.25], [9.81, 1.62, 1.63], [10.15, 4.78, 10.46], [8.58, 8.99, 0.94], [2.39, 10.04, 9.0], [10.73, 7.83, 10.01]], "Zr": [[6.71, 3.14, 10.58], [8.58, 0.25, 9.09], [4.4, 4.09, 2.41], [3.5, 7.19, 7.42], [6.84, 6.41, 10.77], [7.14, 8.16, 3.58], [0.95, 2.17, 9.18], [3.86, 1.38, 10.76], [4.37, 4.16, 8.57], [0.29, 1.08, 6.28], [7.8, 4.91, 2.61], [2.1, 10.12, 1.68], [1.88, 9.34, 5.14], [5.28, 9.29, 9.96], [3.71, 0.91, 4.08], [5.06, 4.24, 5.36], [5.25, 1.18, 7.34], [8.12, 5.53, 5.74], [3.01, 6.87, 0.01], [7.83, 2.25, 4.78]]}}, "density": {"method": "The volume that VASP's r²SCAN+rVV10 gave after the learned potential's quench.", "known_error": "It was 4% from the measured density (root mean square) in 45 oxide glasses and dense films.", "g_per_cm3": 6.64}, "thermal_conductivity": {"method": "Calculated by the harmonic theory of Allen and Feldman, in r²SCAN+rVV10 without spin, by our plane-wave PAW DFT code. That relaxed the cell's atoms again at its volume, to 0.003 eV/Å, and found its force constants by perturbation theory, at 500 eV and Γ. They were interpolated to 4×4×4 wavevectors, with the long-ranged forces of the Born charges. A mode's diffusivity sums its couplings to the others by the heat flux, and we gave that sum's delta function a Gaussian's standard deviation of 1.1 meV, which is four spacings of the lower half of the modes. The modes have Bose–Einstein statistics, and the structure is frozen at every temperature. Anharmonicity, the long free paths of sound waves, any electrons' heat and a film's interfaces are left out.", "known_error": "It usually reads low, and it failed its check on films. For about 55 bulk oxide glasses at room temperature, it gave a median 0.8 of the measured value, and 0.65 to 1.1 for eight in ten. About a quarter of those were measured as diffusivities, which we multiplied by our own heat capacities. For 19 oxide and nitride films the median was 0.8 too, but that range was 0.5 to 1.6, and it predicted the changes between one laboratory's films no better than assuming none. In–Zn and In–Ga–Zn oxides read 0.45 to 0.75, and no oxide of Hf or Zr could be checked. Other temperatures are nearly unchecked, and the cold values can be much lower still, as Si₃N₄'s was at 100 K.", "at_300_k_w_per_m_k": 0.925, "along_x_y_and_z_at_300_k_w_per_m_k": [0.95, 0.921, 0.903], "by_temperature_w_per_m_k": {"100 K": 0.44, "150 K": 0.623, "200 K": 0.757, "250 K": 0.855, "300 K": 0.925, "400 K": 1.01, "500 K": 1.06, "600 K": 1.09}}, "dielectric_response": {"method": "Perturbation theory in r²SCAN+rVV10 by our DFT code, on a shifted 2×2×2 mesh, with the ions' part from the harmonic modes at Γ. One soft mode can dominate that part in a cell.", "known_error": "These weren't themselves checked against measurements. In 356 oxide cells both constants were a median 2% above those of a method in VASP, whose static constant erred by about 25% against measured oxides. That one was 1.6 to 1.8 times too high for five of nine films with much La or Zr, and only 0.4 to 0.6 of the four highest measured constants, those of Nb₂O₅, SrTa₂O₆, LaLuO₃ and a bismuth borate.", "electronic_dielectric_constant": 4.71, "static_dielectric_constant": 24.7, "mean_born_charges_e": {"O": -2.56, "Ta": 6.0, "Zr": 5.36}}, "run_times": ["r²SCAN+rVV10 relaxation, perturbation theory with a field and Allen–Feldman sums in our DFT code (102 atoms): 530 s on 16 vCPUs (AMD EPYC)."]}